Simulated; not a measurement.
{"formula": "SrAuAl3", "space_group": "I4mm", "property": "plasma frequency and Fermi velocity", "method": {"name": "r²SCAN", "program": "The DFT code and BoltzTraP2 26.3.1", "known_error": "In our tests on 28 metals, its plasma frequencies missed the measured ones by 13% in the median and were mostly too high, most of all in the magnets Fe and FeSn, at 1.7 and 2.6 times the measured."}, "notes": ["BoltzTraP2 interpolated the bands from 180 irreducible k-points. The sums over the Fermi surface are at 300 K, without spin–orbit coupling. The plasma frequency is Drude's, unscreened. All electrons are taken to have one mean free path λ, which isn't calculated. Correlations that make electrons heavier are left out."], "values": {"plasma_frequency_eV": 5.47, "rms_fermi_velocity_1e5_m_per_s": 8.37, "resistivity_times_mean_free_path_1e-16_ohm_m2": 14.0, "lowest_plasma_frequency_eV": 5.36, "highest_plasma_frequency_eV": 5.52, "resistivity_times_mean_free_path_along_best_axis_1e-16_ohm_m2": 13.1, "resistivity_times_mean_free_path_along_worst_axis_1e-16_ohm_m2": 16.0}, "structure": {"cell": {"a": 4.349, "c": 11.316}, "sites": [["Sr", "2a", 0, 0, 0], ["Au", "2a", 0, 0, 0.3804], ["Al", "2a", 0, 0, 0.6086], ["Al", "4b", 0, 0.5, 0.2522]], "relaxed_in": "r²SCAN", "starting_structure": "a calculated one, made by putting other elements into a structure from the Materials Project or the Crystallography Open Database and relaxing it with the learned potential PET-OMat"}, "ground_state": {"method": "r²SCAN", "program": "dft", "energy_above_hull_meV_per_atom": 0, "magnetic_order": "none"}, "notes_on_the_results": {"notes": ["The plasma frequency is 5.52 eV in the ab plane and 5.36 along c, with a root mean square of 5.47. On their own k-mesh, these sums have 0.35 states per eV and atom at the Fermi level.", "The resistivity times λ is 13.1 × 10⁻¹⁶ Ω m² in the ab plane and 16.0 along c, with a harmonic mean of 14.0."]}, "run_times": {"this_property": ["r²SCAN single point with band energies, 3 runs (5 atoms, 400 k-points): from 16 s (bands at 87 k-points) to 34 s (bands at 320 k-points) on 4 vCPUs (AMD EPYC), summing to 68 s.", "BoltzTraP2, band interpolation and Boltzmann transport, 2 runs (5 atoms, 3 bands): 12 s (87 irreducible k-points) and 12 s (180 irreducible k-points) on 4 vCPUs (AMD EPYC).", "Together these used 6.1 vCPU-minutes."]}}